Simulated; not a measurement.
{"formula": "CoPt14Zn", "space_group": "Amm2", "property": "magnetic ground state among collinear orders", "method": {"name": "r²SCAN", "program": "dft", "known_error": "On metals of V to Ni other than oxides and halides in our tests, it told rightly whether a magnet has a net moment or is an antiferromagnet in 82 of 96, made strong magnets' net moments 14% too large on average, and gave moments to 13 of 22 that have no magnetic order. Its competing phases and elements may have used any of our builds. Put on one zero, their energies agreed within 0.13 meV per atom in nine of ten, but about one magnetic run in fifty ended in another state."}, "notes": ["The moments are spins alone, and a site's is that within a sphere whose radius is about 0.4 of its atom's shortest bond.", "A label such as Pt2 counts that element's sites, in the structure's order.", "The values with spin–orbit coupling rest on a further run, with no atom moved and the spins started along c. All the others leave it out.", "r²SCAN puts the magnetic metals Cr, Fe and Co too low in energy beside many of their compounds, so one that has been made can seem unstable, most of all where that element is among its competing phases.", "Plain r²SCAN's moments in the antiferromagnetic metals that we tested were about right where the measured ones are large, but 1 to 2 μB too high where those are about 2 μB or less. Plain r²SCAN also gives moments, small or large, to many metals that have no magnetic order."], "caution": "Some of these results are doubtful; see the notes after them.", "values": {"magnetic_order": "antiferromagnetic", "kind_of_order_is_decided_in_this_method": true, "net_moment_μB_per_formula_unit": 0.0, "site_moments_μB": {"Co": [2.32, -2.32], "Pt2": [0.04, -0.04], "Pt3": [0.05, -0.05], "Pt7": [0.07, -0.07]}, "with_spin_orbit": {"sizes_of_spin_moments_μB": {"Co": 2.29}}, "without_it_on_the_same_k_points": {"sizes_of_spin_moments_μB": {"Co": 2.31}}, "list_of_orders": [{"order": "the ground state's order (spins opposed in 2/3 of the Co–Co pairs at 5.51 Å and none at 9.14 Å)", "energy_meV_per_magnetic_atom": -29}, {"order": "spins opposed in 2/3 of the Co–Co pairs at 5.51 Å and all at 9.14 Å", "energy_meV_per_magnetic_atom": -12.0}, {"order": "parallel spins", "energy_meV_per_magnetic_atom": 0}, {"order": "spins opposed in none of the Co–Co pairs at 5.51 Å and all at 9.14 Å", "energy_meV_per_magnetic_atom": 22}]}, "structure": {"cell": {"a": 9.171, "b": 5.504, "c": 9.524}, "sites": [["Co", "2a", 0, 0, 0], ["Pt", "2b", 0.5, 0, 0.1664], ["Pt", "2b", 0.5, 0, 0.6674], ["Pt", "4c", 0.2449, 0, 0.833], ["Pt", "4c", 0.2454, 0, 0.3331], ["Pt", "4d", 0, 0.2494, 0.7515], ["Pt", "4e", 0.5, 0.2497, 0.4172], ["Pt", "8f", 0.2388, 0.2493, 0.0809], ["Zn", "2a", 0, 0, 0.4999]], "relaxed_in": "r²SCAN", "starting_structure": "a calculated one from the Alexandria database"}, "ground_state": {"method": "r²SCAN", "program": "dft", "energy_above_hull_meV_per_atom": 57}, "notes_on_the_results": {"notes": ["By their coarse meshes of k-points, the list's energies can be several meV off.", "Spins are opposed in 2/3 of the Co–Co pairs at 5.50 Å. The spins form alternating (001) layers, 4.8 Å apart.", "This is the lowest state found from seven collinear starts. The list's distances and energies, per Co, are from rougher runs with fewer k-points, on the structure relaxed from parallel spins. With the two compared states relaxed and with the full k-points, this state lies 36 meV per Co below parallel spins. The list leaves out further states, from +14.7 up."]}}